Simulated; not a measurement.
{"formula": "Pd12AuIn3", "space_group": "P4/mmm", "property": "Bader charges", "method": {"name": "r²SCAN, with Bader's analysis of the density", "program": "our DFT code", "known_error": "In our tests on over 100 crystals, our DFT code's and VASP's mean charges of an element differed by 0.01 e in the median, and by about 0.3 e at most, in perchlorates, where our DFT code's match a calculation with all the electrons."}, "notes": ["Sites are numbered by element in the order of the structure's list, and are given only where an element's atoms differ by 0.05 e or more.", "A Bader charge is not an oxidation state: in a salt it's usually smaller, and in an alloy it also counts how the atoms share the space.", "Our own script averages the atoms' charges, and gives any maximum of the density on a bond between two like atoms of a non-metal or metalloid to those atoms.", "Electrons between the atoms, as in an electride, count as an atom's unless the density has a maximum there.", "The values leave out spin–orbit coupling."], "values": {"mean_charges_e": {"Pd": -0.2, "Au": -0.16, "In": 0.85}, "charges_of_unlike_sites_e": {"Pd1": 0.01, "Pd2": -0.29, "Pd3": -0.26, "Pd4": -0.12, "Pd5": -0.29}, "mean_basin_volumes_Å3": {"Pd": 16.1, "Au": 17.4, "In": 14.5}}, "structure": {"cell": {"a": 4.007, "c": 15.796}, "sites": [["Pd", "1a", 0, 0, 0], ["Pd", "1b", 0, 0, 0.5], ["Pd", "2g", 0, 0, 0.248], ["Pd", "4i", 0, 0.5, 0.1242], ["Pd", "4i", 0, 0.5, 0.3739], ["Au", "1c", 0.5, 0.5, 0], ["In", "1d", 0.5, 0.5, 0.5], ["In", "2h", 0.5, 0.5, 0.249]], "relaxed_in": "r²SCAN", "starting_structure": "a calculated one from the Alexandria database"}, "ground_state": {"method": "r²SCAN", "program": "our DFT code", "energy_above_hull_meV_per_atom": 21, "magnetic_order": "none"}, "run_times": {"this_property": ["Our DFT code, r²SCAN single point with Bader charges (16 atoms, 864 k-points): 40 s on 16 vCPUs (Intel Xeon)."]}}